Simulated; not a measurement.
{"series": "Core levels after adsorption of SiClx on bare Cu(111)", "what_changes": "the number of Cl", "about": "These values are gathered from the members' own records, and the series may have further members that aren't given here. A pair of members is compared in the methods that have both. The methods disagree on it if two put it in opposite orders, each by more than any stated margin, and it's otherwise too close to tell if one is within that margin. Signs are counted likewise. A percentage is null where the mean size is within the margin. Agreement between methods doesn't show that they're right.", "quantities": [{"quantity": "Si 2p3/2 binding energy from the Fermi level, in eV", "methods_and_checks": ["Plane-wave PAW DFT in VASP 6.6.1, as the difference of total energies with and without a core hole, corrected on a surface for the hole's periodic images. Each functional takes the same structure, which r²SCAN+rVV10 in our DFT code relaxed, mostly from a learned potential's proposal. Each element's binding energies are tied to one measured line, so the functionals' agreement on their size shows little, and it's their changes between members that test them. The runs have a frozen core, and on our test molecules r²SCAN's 2p shifts of Al, Si, P and S were on average 6 to 7% larger than all-electron PySCF's, by up to 0.6 eV, and some metals' were off by as large a share or more. A small shift whose initial- and final-state parts nearly cancel can be off by a larger one. A member with unlike atoms of an element gives the sort that its note names. Unless the quantity names an element, that atom can be of another element from one member to the next, as the one that binds comes first. Outside metals each face has its own zero, its vacuum level, so a change of binding energy between faces includes that of their potentials, and spectra wouldn't show it as it stands. Members can differ in their site and coverage, and their own records have the known errors."], "members": [{"member": "SiCl2", "note": "2p3/2 of Si in SiCl2, bonded to 2 Cl, and to 3 Cu of the surface; its sort is unchecked against measurements", "r²SCAN": 100.38, "RPBE": 100.4, "PBEsol": 100.51}, {"member": "SiCl3", "note": "2p3/2 of Si in SiCl3, bonded to 3 Cl, and to Cu of the surface; its sort is unchecked against measurements", "r²SCAN": 101.55, "RPBE": 101.47, "PBEsol": 101.48}], "agreement": {"margin": 0.1, "all methods": {"on_each_member's_sign": {"agree": 2, "disagree": 0}, "on_each_pair's_order": {"agree": 1, "disagree": 0}}, "RPBE against r²SCAN": {"on_each_member's_sign": {"agree": 2, "disagree": 0}, "on_each_pair's_order": {"agree": 1, "disagree": 0}, "mean_difference": -0.03, "mean_absolute_difference_as_percent_of_the_mean_size": 0.0, "mean_absolute_difference_in_changes_between_members_as_percent_of_their_mean_size": 8.5}, "PBEsol against r²SCAN": {"on_each_member's_sign": {"agree": 2, "disagree": 0}, "on_each_pair's_order": {"agree": 1, "disagree": 0}, "mean_difference": 0.03, "mean_absolute_difference_as_percent_of_the_mean_size": 0.1, "mean_absolute_difference_in_changes_between_members_as_percent_of_their_mean_size": 17.1}}}, {"quantity": "Cl 2p3/2 binding energy from the Fermi level, in eV", "methods_and_checks": ["Plane-wave PAW DFT in VASP 6.6.1, as the difference of total energies with and without a core hole, corrected on a surface for the hole's periodic images. Each functional takes the same structure, which r²SCAN+rVV10 in our DFT code relaxed, mostly from a learned potential's proposal. Each element's binding energies are tied to one measured line, so the functionals' agreement on their size shows little, and it's their changes between members that test them. The runs have a frozen core, and on our test molecules r²SCAN's 2p shifts of Al, Si, P and S were on average 6 to 7% larger than all-electron PySCF's, by up to 0.6 eV, and some metals' were off by as large a share or more. A small shift whose initial- and final-state parts nearly cancel can be off by a larger one. A member with unlike atoms of an element gives the sort that its note names. Unless the quantity names an element, that atom can be of another element from one member to the next, as the one that binds comes first. Outside metals each face has its own zero, its vacuum level, so a change of binding energy between faces includes that of their potentials, and spectra wouldn't show it as it stands. Members can differ in their site and coverage, and their own records have the known errors."], "members": [{"member": "SiCl2", "note": "2p3/2 of Cl in SiCl2, bonded to Si; its sort is unchecked against measurements", "r²SCAN": 198.85, "RPBE": 198.87, "PBEsol": 198.85}, {"member": "SiCl3", "note": "2p3/2 of Cl in SiCl3, bonded to Si, and to Cu of the surface; its sort is unchecked against measurements", "r²SCAN": 199.01, "RPBE": 199.0, "PBEsol": 198.96}], "agreement": {"margin": 0.1, "all methods": {"on_each_member's_sign": {"agree": 2, "disagree": 0}, "on_each_pair's_order": {"agree": 1, "disagree": 0}}, "RPBE against r²SCAN": {"on_each_member's_sign": {"agree": 2, "disagree": 0}, "on_each_pair's_order": {"agree": 1, "disagree": 0}, "mean_difference": 0.005, "mean_absolute_difference_as_percent_of_the_mean_size": 0.0, "mean_absolute_difference_in_changes_between_members_as_percent_of_their_mean_size": 18.8}, "PBEsol against r²SCAN": {"on_each_member's_sign": {"agree": 2, "disagree": 0}, "on_each_pair's_order": {"agree": 1, "disagree": 0}, "mean_difference": -0.025, "mean_absolute_difference_as_percent_of_the_mean_size": 0.0, "mean_absolute_difference_in_changes_between_members_as_percent_of_their_mean_size": 31.2}}}, {"quantity": "shift from the substrate's own line, of a surface atom that the species has changed, in eV", "methods_and_checks": ["Plane-wave PAW DFT in VASP 6.6.1, as the difference of total energies with and without a core hole, corrected on a surface for the hole's periodic images. Each functional takes the same structure, which r²SCAN+rVV10 in our DFT code relaxed, mostly from a learned potential's proposal. Each element's binding energies are tied to one measured line, so the functionals' agreement on their size shows little, and it's their changes between members that test them. The runs have a frozen core, and on our test molecules r²SCAN's 2p shifts of Al, Si, P and S were on average 6 to 7% larger than all-electron PySCF's, by up to 0.6 eV, and some metals' were off by as large a share or more. A small shift whose initial- and final-state parts nearly cancel can be off by a larger one. A member with unlike atoms of an element gives the sort that its note names. Unless the quantity names an element, that atom can be of another element from one member to the next, as the one that binds comes first. Outside metals each face has its own zero, its vacuum level, so a change of binding energy between faces includes that of their potentials, and spectra wouldn't show it as it stands. Members can differ in their site and coverage, and their own records have the known errors."], "members": [{"member": "SiCl2", "note": "2p3/2 of surface Cu bonded to 9 Cu, and to Si of the species; the mean of 1 at -0.22 and 2 at 0.33 in r²SCAN; its sort is unchecked against measurements", "r²SCAN": 0.15, "RPBE": 0.14, "PBEsol": 0.14}, {"member": "SiCl3", "note": "2p3/2 of surface Cu bonded to 9 Cu, and to Si of the species; its sort is unchecked against measurements", "r²SCAN": 0.43, "RPBE": 0.42, "PBEsol": 0.41}], "agreement": {"margin": 0.1, "all methods": {"on_each_member's_sign": {"agree": 2, "disagree": 0}, "on_each_pair's_order": {"agree": 1, "disagree": 0}}, "RPBE against r²SCAN": {"on_each_member's_sign": {"agree": 2, "disagree": 0}, "on_each_pair's_order": {"agree": 1, "disagree": 0}, "mean_difference": -0.01, "mean_absolute_difference_as_percent_of_the_mean_size": 3.4, "mean_absolute_difference_in_changes_between_members_as_percent_of_their_mean_size": 0.0}, "PBEsol against r²SCAN": {"on_each_member's_sign": {"agree": 2, "disagree": 0}, "on_each_pair's_order": {"agree": 1, "disagree": 0}, "mean_difference": -0.015, "mean_absolute_difference_as_percent_of_the_mean_size": 5.2, "mean_absolute_difference_in_changes_between_members_as_percent_of_their_mean_size": 3.6}}}]}